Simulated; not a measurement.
{"formula": "NiFeTa4O12", "space_group": "Cmmm", "property": "band gap", "method": {"name": "HSE06, without phonons or spin–orbit coupling, but for the values that name the coupling", "program": "dft", "known_error": "In our tests on 44 magnetic insulators of 3d metals, HSE06 missed the measured gap, mostly an edge of absorption, by 0.7 eV on average, and was usually too wide."}, "notes": ["Excitations within a partly filled d shell can absorb light far below this gap.", "That is with the moments along c, and is only an estimate, since a magnet's band edges may be other states in the two methods.", "The remaining notes are on the crystal's structure and ground state.", "r²SCAN+U can choose the wrong magnetic order, or give one to a crystal that really has none."], "values": {"band_gap_eV": 2.52, "gap_type": null, "least_direct_gap_eV": null, "band_gap_with_spin_orbit_eV": 2.51, "sizes_of_the_largest_moments_within_atomic_spheres_μB": {"Fe": 3.49, "Ni": 1.73}}, "structure": {"cell": {"a": 6.704, "b": 6.733, "c": 9.158}, "sites": [["Ni", "2a", 0, 0, 0], ["Fe", "2c", 0.5, 0, 0.5], ["Ta", "4k", 0, 0, 0.3296], ["Ta", "4l", 0, 0.5, 0.1676], ["O", "4h", 0.189, 0, 0.5], ["O", "4i", 0, 0.3107, 0], ["O", "8n", 0, 0.2935, 0.32], ["O", "8o", 0.2033, 0, 0.1745]], "relaxed_in": "r²SCAN+U (U = 2.4 eV on Ni and 2.5 eV on Fe)", "starting_structure": "a guess, made by putting other elements into another crystal's structure, and relaxing or resizing it with learned potentials"}, "ground_state": {"method": "r²SCAN+U", "program": "dft", "energy_above_hull_meV_per_atom": 1, "band_gap_eV": 2.02, "band_gap_with_spin_orbit_eV": 2.01, "magnetic_order": "antiferromagnetic"}, "notes_on_the_results": {"notes": ["Whether the gap is direct is left open, since the calculated cell, of 36 atoms, is nearly 6 copies of a smaller one, whose bands it folds together.", "The gap with spin–orbit coupling is HSE06's, less the 0.01 eV that the coupling takes from the gap in r²SCAN+U on this structure."]}, "run_times": {"this_property": ["HSE06 single point with band energies (36 atoms, 20 k-points, bands at 9 k-points, spin-polarised): 4.2 min on 16 vCPUs (AMD EPYC)."]}}